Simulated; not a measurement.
{"formula": "CaMnOS", "space_group": "Cmc2_1", "property": "lattice thermal conductivity", "of": {"temperature_K": 300}, "method": {"name": "the phonons' Boltzmann equation with three-phonon, four-phonon and isotope scattering but none by spins, and wave-like tunnelling between branches, on forces from r²SCAN", "program": "The DFT code, phono3py 4.13 and FourPhonon 1.3, with our own scripts for the force constants", "known_error": "In our test of r²SCAN near 300 K on 44 crystals that are bonded in three dimensions, it lay typically 13% above single crystals' measured values and 50% above polycrystals', and one in ten was off by a factor of 2. None of those was a metal or a magnet, or held hydrogen."}, "notes": ["The crystal is taken as perfectly ordered, and any mixing of its elements on one kind of site, as in a solid solution, would usually lower the conductivity, and greatly if their masses differ widely.", "The conductivity is a mean over directions, for the perfect lattice as it is at 0 K, whether or not that survives to this temperature.", "The force constants were fitted to the forces in 86 randomly displaced supercells, with Born charges found by perturbation theory with PBEsol+U, on the crystal as relaxed in that, with a U of 3.9 eV on Mn.", "The strongest bonds set the cubic forces' share, which says little of a loosely held atom.", "The carriers' medians are weighted by the heat that each mode carries, and that of the free path needn't be the product of the other two. These medians follow whichever modes still carry the heat, so more scattering can raise them.", "Branches are counted from the lowest at each wavevector.", "The phonons' mesh has 1,350 wavevectors, and a listed mode's share of the heat is that of all its equivalent wavevectors together. The modes nearest Γ also stand for the longer waves that the mesh misses, so their shares, and those of the lowest frequencies, depend on the mesh.", "Tunnelling between branches is in the conductivity, and is left out of the shares of the heat and of the medians.", "The heat capacity and the diffusivity too are the vibrations' alone.", "Wavevectors q are in the reciprocal axes of the conventional cell. After ≡ comes the shortest equivalent one.", "The remaining notes are on the crystal's structure and ground state.", "r²SCAN can choose the wrong magnetic order, or give one to a crystal that really has none."], "caution": "The crystal's structure or ground state is in some doubt; see the notes after the results.", "structure": {"cell": {"a": 3.765, "b": 13.369, "c": 5.754}, "sites": [["Ca", "4a", 0, 0.1643, 0], ["Mn", "4a", 0, 0.4408, 0.0922], ["O", "4a", 0, 0.429, 0.4382], ["S", "4a", 0, 0.1675, 0.4936]], "relaxed_in": "r²SCAN", "starting_structure": "a calculated one from the Open Quantum Materials Database"}, "values": {"conductivity_W_per_m_K": 4.8, "conductivity_by_axis_W_per_m_K": {"a": 6.6, "b": 4.1, "c": 3.7}, "isotopically_pure_conductivity_W_per_m_K": 4.8, "conductivity_in_100_nm_grains_W_per_m_K": 3.3, "conductivity_by_axis_within_one_100_nm_grain_W_per_m_K": {"a": 4.7, "b": 2.7, "c": 2.6}, "frequency_below_which_heat_is_carried_in_100_nm_grains_cm-1": {"50%": 80, "90%": 215}, "percent_of_heat_by_the_lowest_three_branches_in_100_nm_grains": 62, "lattice_thermal_diffusivity_mm2_per_s": 2.4, "isochoric_heat_capacity_MJ_per_m3_K": 1.99, "heat_carriers": {"median_free_path_nm": 25, "median_speed_km_per_s": 2.7, "median_lifetime_ps": 8.4, "percent_of_heat_capacity_that_carries_half_the_heat": 1.3}, "frequency_below_which_heat_is_carried_cm-1": {"50%": 61, "90%": 179}, "percent_of_heat_by_frequency_cm-1": {"0 to 50": 40, "50 to 100": 35, "100 to 150": 11, "150 to 200": 6, "200 to 250": 2, "250 to 300": 2, "over 300": 3}, "percent_of_heat_by_branch": {"1": 31, "2": 24, "3": 18, "4": 4, "5": 4, "6": 4, "7 to 24": 16}, "modes_that_carry_the_most_heat": [{"branch": 2, "at": "q = (1/15, 1/5, 0)", "equivalent_wavevectors": 4, "frequency_cm-1": 23, "speed_km_per_s": 2.9, "lifetime_ps": 140, "percent_of_heat": 3.5}, {"branch": 1, "at": "q = (1/15, 1/5, 1/9)", "equivalent_wavevectors": 8, "frequency_cm-1": 29, "speed_km_per_s": 2.8, "lifetime_ps": 58, "percent_of_heat": 2.5}, {"branch": 2, "at": "q = (0, 0, 1/9)", "equivalent_wavevectors": 2, "frequency_cm-1": 18, "speed_km_per_s": 2.8, "lifetime_ps": 160, "percent_of_heat": 2.5}, {"branch": 1, "at": "q = (1/15, 0, 0)", "equivalent_wavevectors": 2, "frequency_cm-1": 18, "speed_km_per_s": 3.0, "lifetime_ps": 160, "percent_of_heat": 2.4}, {"branch": 3, "at": "q = (0, 1/5, 0)", "equivalent_wavevectors": 2, "frequency_cm-1": 30, "speed_km_per_s": 5.9, "lifetime_ps": 45, "percent_of_heat": 2.2}, {"branch": 3, "at": "q = (1/15, 1/5, 1/9)", "equivalent_wavevectors": 8, "frequency_cm-1": 57, "speed_km_per_s": 5.4, "lifetime_ps": 12, "percent_of_heat": 1.9}, {"branch": 1, "at": "q = (1/15, 1/5, 0)", "equivalent_wavevectors": 4, "frequency_cm-1": 22, "speed_km_per_s": 2.8, "lifetime_ps": 75, "percent_of_heat": 1.7}, {"branch": 1, "at": "q = (0, 1/5, 0)", "equivalent_wavevectors": 2, "frequency_cm-1": 14, "speed_km_per_s": 2.7, "lifetime_ps": 160, "percent_of_heat": 1.6}], "heat_capacity_weighted_anharmonic_linewidth_percent_of_frequency": 1.7, "cubic_forces_at_classical_thermal_displacements_percent_of_harmonic": 22, "four_phonon_percent_of_heat_carrying_phonons_scattering": 10, "tunnelling_percent_of_conductivity": 3}, "ground_state": {"method": "r²SCAN", "program": "dft", "energy_above_hull_meV_per_atom": 0, "magnetic_order": "antiferromagnetic"}, "notes_on_the_results": {"notes": ["The forces are those of the antiferromagnetic state that was calculated, at 0 K. Its spins then have less symmetry than the crystal, so the fit averages the force constants over their domains, and misses the harmonic forces by 0.4%. Heat that the spins carry is left out, and so is their scattering of phonons. That scattering would lower the lattice's part, above all where the spins are disordered. In our test at 300 K, MnF₂, MnO and MnTe, and NiO and Fe₂O₃ with a U, came out at 0.7 to 1.4 times their measured conductivities, but Cr₂O₃ at 3.4 times.", "The conductivity would be 13% higher without four-phonon scattering, and 1% lower in the relaxation-time approximation.", "Our own correction for the longest sound waves, which phono3py's mesh samples poorly, gives 11% of the conductivity.", "The grains' walls are taken to scatter every phonon. The conductivity in grains includes 0.15 W/(m K) of tunnelling, which was calculated again with the walls' scattering added to the modes' widths. The values by axis within one grain include tunnelling.", "Tunnelling isn't calculated again for the mean values without four-phonon scattering and with one isotope of each element, but is held at 0.15 W/(m K).", "By the fitted force constants, the lowest optical mode at Γ is 79 cm⁻¹, moving the atoms mostly along b, with 43% of its kinetic energy on Mn, 28% on Ca and 22% on S; and the lowest mode of the waves that double the cell, at the zone-boundary point q = (1, 0, 0) ≡ (0, 1, 0), is 60 cm⁻¹, moving the atoms mostly along c, with 38% of its kinetic energy on Mn, 31% on Ca and 24% on S. A mode can be low because its atoms are heavy, so these shares needn't show which atom is held most loosely.", "A separate calculation of its harmonic spectrum, by frozen waves, found no imaginary mode at its own wavevectors.", "The remaining notes are on the crystal's structure and ground state.", "Without a U, the gap in r²SCAN of a compound with moments on an open d shell can be several times too narrow."]}, "run_times": {"this_property": ["Drawing of randomly displaced supercells: 2 s on 4 vCPUs (Intel Xeon).", "r²SCAN single point, 90 runs (spin-polarised): from 7 s (48 atoms, 4 k-points) to 1.7 min (80 atoms, 2×2×2 k-mesh) on 16 vCPUs, summing to 51 min.", "PBEsol+U single point (16 atoms, 36 k-points, spin-polarised): 23 s on 4 vCPUs (Intel Xeon).", "PBEsol+U single point (16 atoms, 150 k-points, spin-polarised): 18 s on 16 vCPUs (Intel Xeon).", "PBEsol+U relaxation (16 atoms, 36 k-points, spin-polarised, 5 steps): 22 s on 16 vCPUs (Intel Xeon).", "PBEsol+U single point with band energies, 2 runs (16 atoms, 150 k-points, spin-polarised): 31 s (bands at 15 k-points) and 47 s (bands at 97 k-points) on 16 vCPUs (Intel Xeon).", "PBEsol+U DFPT permittivity and Born charges with their ground state (16 atoms, 54 k-points, further k-points of its own for the field's response, spin-polarised): 61 s on 16 vCPUs (Intel Xeon).", "phono3py and FourPhonon, phonon Boltzmann transport with three-phonon scattering and randomly sampled four-phonon processes, after a fit of force constants to given forces (8 atoms, 1,350 three-phonon q-points): 3.8 min on 16 vCPUs (Intel Xeon).", "Together these used 16 vCPU-hours."]}}